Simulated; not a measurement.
{"material": "amorphous SiO₂/largely crystalline HfO₂ with an oxide layer of 75% Ti and 25% Li", "family": "dipole layers between amorphous silica and largely crystalline hafnia", "design": {"dopant": "Li", "codopant": "Ti", "share": 75}, "added_cations_1e14_per_cm2": {"Li": 1.81, "Ti": 5.44}, "method": "Learned potentials made this structure. NEP89 quenched the two films, and PET-MAD relaxed them, and then, with every mass set to 25 u, melted the middle of the stack at 5000 K, held it at 3200 K for 4.5 ps, cooled it to 1400 K in 9 ps and then to 100 K, and relaxed it. r²SCAN at 500 eV (PAW, Γ point, dipole correction) then relaxed it for up to 12 steps, towards 0.12 eV/Å. Atoms tagged 0 stayed where the potentials put them, and those tagged 2 moved as one body. The undoped stacks' and crystalline oxides' values were calculated beforehand in the DFT code, with the same PAW files. A threshold shift is the vacuum step of a blank, which is the same stack with a layer of HfO₂, less this stack's.", "check_against_measurements": "This method missed its check: for six elements, differences between mean shifts were 0.32 V off, where 0.25 was allowed and predicting no change gives 0.44. That supports a large change's direction, and not its size. The other quantities are unchecked. No measured shift was compared for Li. Measured with Ti alone, in other stacks: about +0.25 V for 1 nm of its oxide (Maeng et al., Applied Physics Letters 96, 082905, 2010).", "limits": "There is no silicon channel, gate metal or fixed charge, and the layer was put at the interface by hand. The potentials have no explicit long-range electrostatics. PET-MAD's energies favour large dipoles more than r²SCAN's do, so it probably exaggerates differences between layers. The slab's free faces can set its gap. The melt's height is fixed by an assumed volume for each oxide, which the added thickness mostly repeats.", "note": "This is one small glass. Its step scatters from glass to glass by 0.6 to 1.2 V, depending on the layer, so only the mean of many is a prediction. A state's shares are as the DFT code divides it among the atoms, and another division would give other shares.", "zero_of_the_shifts": "The blank only adds HfO₂ to HfO₂, which should shift nothing, yet its vacuum step lies 0.26 ± 0.05 V from that of the stack with no layer, for an unknown cause. So the zero of these shifts is unsure by about that much, and those from the blank were mostly more negative than the measured ones.", "threshold_shift_of_all_cells_V": {"mean": -0.454, "standard_error": 0.077, "cells": 128, "mean_from_the_stack_with_no_layer": -0.189}, "r2SCAN": {"vacuum_step_hafnia_less_silica_eV": -0.889, "slab_gap_eV": 3.085, "highest_filled_state_shares": {"Si": 0.0, "O": 0.93, "Hf": 0.05, "Ti": 0.02, "Li": 0.0}, "lowest_empty_state_shares": {"Si": 0.0, "O": 0.19, "Hf": 0.03, "Ti": 0.77, "Li": 0.0}, "threshold_shift_V": -0.738, "largest_force_left_eV_per_angstrom": 0.091, "dopants": {"Li": {"effective_coordination_number": 4.34, "oxygen_bond_angstrom": 2.076, "share_of_its_oxygens_on_Si": 0.8, "share_of_its_oxygens_on_Hf": 0.2}, "Ti": {"effective_coordination_number": 4.31, "oxygen_bond_angstrom": 1.877, "share_of_its_oxygens_on_Si": 0.24, "share_of_its_oxygens_on_Hf": 0.76}}, "Si_O_Si_bridges": 43, "oxygens_on_one_Si": 11, "O_O_bonds": 0}, "structure_from_the_learned_potentials": {"cell_angstrom": [10.5, 10.5, 29.0], "elements": "Si Si O O Si O O Si O Si Si Si O O O O Si Si O O O O Si O O O O O Si O Si O O O O O Si O Si O Si O O O O O O O O O Si O Si Si Si Si O Si O O O O O Si Si O O O O O O Si O O O O O O Hf O O O O O Hf O O Hf O Hf O O Hf O O O Hf Hf O Hf Hf O O Hf O O O O Hf Hf O Hf Hf Hf O O O O Hf O O O O O O O Hf O Hf Hf O O Hf O O O O Hf Hf Hf O Hf O O O Ti Ti Ti O Li O O Li O O O O Ti Ti O Ti O O O O", "tags": "100111101110010111010010101001011010100111000111111010001110000100111010112212212112222221111121121222211212222121211112221111112122212121211122111111111111111111111", "positions_angstrom": [[8.536, 4.462, 13.129], [10.06, 7.42, 6.513], [2.42, 7.739, 7.651], [3.678, 7.993, 9.952], [2.516, 0.186, 12.219], [0.591, 3.402, 9.701], [6.675, 5.905, 10.232], [6.4, 3.985, 7.059], [5.405, 9.786, 10.425], [4.248, 4.055, 11.807], [5.477, 6.219, 16.215], [7.18, 6.887, 6.206], [9.618, 8.591, 7.564], [9.501, 7.501, 15.333], [2.889, 2.609, 8.575], [0.609, 9.462, 10.13], [10.408, 4.472, 10.719], [7.586, 4.619, 9.81], [6.654, 5.325, 6.116], [9.777, 4.013, 12.154], [2.307, 5.9, 5.855], [6.117, 7.909, 5.476], [6.346, 6.189, 11.795], [0.992, 3.598, 7.049], [4.025, 4.415, 10.222], [8.722, 7.001, 5.647], [0.165, 7.664, 12.201], [6.251, 1.048, 8.623], [8.091, 9.01, 7.929], [5.293, 5.138, 12.392], [3.432, 8.661, 8.501], [2.284, 0.833, 10.734], [0.127, 2.386, 17.941], [0.709, 1.144, 8.496], [7.111, 3.385, 10.715], [4.889, 4.062, 7.629], [1.389, 6.558, 12.4], [2.571, 5.163, 8.33], [4.986, 8.916, 6.101], [1.089, 10.058, 12.645], [1.554, 0.126, 9.465], [9.047, 9.568, 11.912], [0.806, 8.001, 5.609], [0.138, 6.085, 7.273], [6.625, 2.439, 6.478], [2.982, 1.312, 13.236], [2.872, 6.97, 12.117], [1.173, 5.932, 13.911], [2.915, 4.125, 12.666], [9.129, 5.088, 9.952], [4.544, 8.634, 11.226], [2.778, 10.134, 8.494], [0.087, 9.217, 11.69], [1.266, 2.675, 8.384], [3.678, 4.028, 8.695], [6.469, 0.862, 6.998], [5.662, 7.649, 11.856], [6.658, 2.357, 12.016], [6.278, 1.137, 13.343], [7.447, 4.266, 8.258], [7.717, 10.283, 6.942], [4.834, 8.659, 7.707], [3.55, 8.438, 5.414], [6.676, 0.111, 9.906], [1.484, 5.181, 7.104], [7.299, 7.582, 7.692], [5.008, 2.622, 11.959], [7.82, 9.558, 9.416], [7.259, 0.98, 11.177], [5.354, 0.035, 6.073], [3.663, 9.531, 12.225], [2.321, 7.546, 6.036], [1.527, 4.531, 15.991], [5.397, 2.577, 17.851], [3.678, 4.359, 23.535], [6.123, 7.853, 23.582], [7.9, 0.731, 19.685], [6.443, 6.101, 21.77], [7.56, 0.853, 22.05], [9.122, 4.806, 14.593], [3.722, 6.098, 21.574], [4.328, 6.059, 15.108], [2.573, 8.048, 19.821], [8.977, 9.601, 21.573], [7.561, 4.352, 22.056], [8.931, 7.853, 23.531], [3.677, 0.854, 23.525], [2.312, 7.85, 22.052], [6.118, 0.849, 23.575], [1.292, 4.241, 18.031], [8.087, 9.124, 17.822], [4.813, 6.654, 17.678], [9.298, 9.539, 19.428], [7.511, 3.224, 13.148], [8.925, 0.855, 23.527], [6.454, 7.568, 16.145], [1.518, 8.11, 18.082], [10.225, 6.101, 23.159], [10.371, 4.351, 19.568], [2.312, 4.352, 22.056], [4.976, 9.599, 23.154], [6.442, 2.603, 21.768], [1.197, 9.602, 21.772], [2.949, 4.737, 14.592], [2.547, 2.51, 18.026], [6.122, 4.348, 23.586], [10.342, 7.693, 19.25], [8.97, 2.606, 21.574], [4.974, 6.1, 23.162], [2.308, 0.853, 22.055], [3.721, 2.609, 21.576], [9.155, 5.992, 19.358], [7.563, 7.851, 22.056], [3.992, 2.645, 19.4], [1.193, 6.1, 21.765], [2.8, 9.956, 17.944], [5.11, 7.855, 19.858], [7.897, 7.895, 19.983], [9.212, 2.593, 19.45], [8.929, 4.359, 23.532], [3.725, 9.599, 21.57], [1.192, 2.602, 21.765], [2.579, 0.863, 19.967], [10.145, 5.634, 17.358], [2.637, 4.323, 19.884], [2.195, 6.129, 18.185], [7.989, 9.112, 15.678], [6.935, 0.248, 16.224], [10.224, 9.6, 23.161], [3.815, 6.115, 19.437], [0.873, 7.849, 23.582], [0.868, 0.853, 23.584], [4.974, 2.602, 23.161], [6.212, 4.798, 16.471], [0.872, 4.349, 23.582], [7.84, 4.227, 19.91], [3.681, 7.852, 23.524], [4.077, 9.692, 19.575], [10.223, 2.602, 23.159], [6.538, 7.801, 18.404], [0.316, 9.855, 17.97], [6.597, 0.961, 18.002], [6.448, 9.6, 21.762], [8.971, 6.103, 21.574], [5.155, 0.875, 19.645], [1.229, 0.974, 18.549], [6.62, 4.133, 18.145], [7.825, 10.348, 13.123], [5.295, 9.488, 17.845], [2.806, 6.23, 10.339], [5.126, 4.5, 19.339], [4.15, 3.093, 14.882], [8.797, 7.59, 13.189], [1.04, 5.564, 11.086], [7.195, 8.836, 13.807], [2.548, 8.145, 16.282], [7.853, 2.674, 17.912], [10.29, 5.876, 15.486], [3.865, 9.335, 16.497], [7.766, 5.904, 12.633], [4.53, 1.529, 14.154], [7.48, 6.01, 18.253], [10.434, 0.862, 19.887], [4.115, 0.154, 15.361], [8.906, 0.009, 14.491]]}, "structure_after_r2SCAN": {"cell_angstrom": [10.5, 10.5, 29.0], "elements": "Si Si O O Si O O Si O Si Si Si O O O O Si Si O O O O Si O O O O O Si O Si O O O O O Si O Si O Si O O O O O O O O O Si O Si Si Si Si O Si O O O O O Si Si O O O O O O Si O O O O O O Hf O O O O O Hf O O Hf O Hf O O Hf O O O Hf Hf O Hf Hf O O Hf O O O O Hf Hf O Hf Hf Hf O O O O Hf O O O O O O O Hf O Hf Hf O O Hf O O O O Hf Hf Hf O Hf O O O Ti Ti Ti O Li O O Li O O O O Ti Ti O Ti O O O O", "tags": "100111101110010111010010101001011010100111000111111010001110000100111010112212212112222221111121121222211212222121211112221111112122212121211122111111111111111111111", "positions_angstrom": [[8.605, 4.495, 13.122], [10.06, 7.42, 6.513], [2.42, 7.739, 7.651], [3.707, 8.004, 9.948], [2.558, 0.234, 12.212], [0.62, 3.419, 9.704], [6.73, 5.938, 10.222], [6.4, 3.985, 7.059], [5.431, 9.802, 10.441], [4.323, 4.054, 11.775], [5.74, 6.153, 16.136], [7.18, 6.887, 6.206], [9.618, 8.591, 7.564], [9.701, 7.504, 15.28], [2.889, 2.609, 8.575], [0.677, 9.452, 10.13], [10.455, 4.522, 10.694], [7.641, 4.65, 9.796], [6.654, 5.325, 6.116], [9.833, 4.067, 12.126], [2.307, 5.9, 5.855], [6.117, 7.909, 5.476], [6.4, 6.216, 11.784], [0.992, 3.598, 7.049], [4.081, 4.426, 10.198], [8.722, 7.001, 5.647], [0.234, 7.698, 12.213], [6.251, 1.048, 8.623], [8.091, 9.01, 7.929], [5.359, 5.144, 12.363], [3.432, 8.661, 8.501], [2.31, 0.869, 10.722], [0.374, 2.329, 17.856], [0.709, 1.144, 8.496], [7.202, 3.427, 10.726], [4.889, 4.062, 7.629], [1.463, 6.593, 12.38], [2.571, 5.163, 8.33], [4.986, 8.916, 6.101], [1.131, 10.108, 12.641], [1.577, 0.144, 9.467], [9.111, 9.614, 11.844], [0.806, 8.001, 5.609], [0.138, 6.085, 7.273], [6.625, 2.439, 6.478], [3.046, 1.357, 13.22], [2.95, 7.001, 12.103], [1.286, 5.949, 13.883], [2.984, 4.131, 12.62], [9.184, 5.133, 9.907], [4.565, 8.643, 11.23], [2.778, 10.134, 8.494], [0.15, 9.246, 11.686], [1.266, 2.675, 8.384], [3.678, 4.028, 8.695], [6.469, 0.862, 6.998], [5.698, 7.667, 11.86], [6.748, 2.376, 12.006], [6.386, 1.163, 13.312], [7.447, 4.266, 8.258], [7.717, 10.283, 6.942], [4.834, 8.659, 7.707], [3.55, 8.438, 5.414], [6.694, 0.121, 9.904], [1.484, 5.181, 7.104], [7.299, 7.582, 7.692], [5.091, 2.628, 11.929], [7.826, 9.557, 9.412], [7.314, 1.017, 11.127], [5.354, 0.035, 6.073], [3.686, 9.561, 12.214], [2.321, 7.546, 6.036], [1.746, 4.498, 15.924], [5.646, 2.505, 17.768], [3.978, 4.286, 23.446], [6.423, 7.781, 23.493], [8.177, 0.68, 19.62], [6.743, 6.029, 21.681], [7.86, 0.781, 21.961], [9.229, 4.842, 14.566], [4.022, 6.026, 21.485], [4.571, 6.035, 15.047], [2.847, 7.981, 19.72], [9.277, 9.528, 21.484], [7.861, 4.28, 21.967], [9.231, 7.781, 23.442], [3.977, 0.782, 23.436], [2.612, 7.778, 21.963], [6.418, 0.776, 23.486], [1.551, 4.178, 17.959], [8.293, 9.125, 17.762], [5.091, 6.557, 17.61], [9.56, 9.479, 19.347], [7.592, 3.249, 13.144], [9.225, 0.783, 23.438], [6.739, 7.482, 16.077], [1.763, 8.027, 17.997], [10.525, 6.028, 23.07], [10.636, 4.296, 19.48], [2.612, 4.28, 21.967], [5.276, 9.527, 23.065], [6.742, 2.531, 21.679], [1.497, 9.529, 21.683], [3.118, 4.785, 14.526], [2.798, 2.447, 17.939], [6.422, 4.276, 23.497], [10.61, 7.638, 19.181], [9.27, 2.534, 21.485], [5.274, 6.027, 23.073], [2.608, 0.781, 21.965], [4.021, 2.537, 21.486], [9.415, 5.937, 19.274], [7.863, 7.778, 21.966], [4.253, 2.569, 19.307], [1.493, 6.028, 21.676], [3.026, 9.896, 17.861], [5.386, 7.784, 19.784], [8.178, 7.826, 19.888], [9.472, 2.533, 19.36], [9.229, 4.286, 23.443], [4.025, 9.526, 21.48], [1.492, 2.529, 21.676], [2.854, 0.8, 19.873], [10.399, 5.637, 17.301], [2.91, 4.251, 19.79], [2.463, 6.063, 18.106], [8.183, 9.102, 15.632], [7.099, 0.204, 16.14], [10.524, 9.528, 23.072], [4.085, 6.044, 19.352], [1.173, 7.777, 23.493], [1.168, 0.781, 23.494], [5.274, 2.529, 23.072], [6.469, 4.724, 16.376], [1.172, 4.277, 23.493], [8.108, 4.154, 19.82], [3.981, 7.78, 23.435], [4.331, 9.609, 19.478], [10.523, 2.53, 23.07], [6.794, 7.73, 18.328], [0.558, 9.786, 17.893], [6.854, 0.904, 17.936], [6.748, 9.528, 21.673], [9.271, 6.031, 21.484], [5.421, 0.786, 19.54], [1.481, 0.91, 18.465], [6.869, 4.066, 18.061], [7.936, 10.367, 13.104], [5.503, 9.378, 17.733], [2.865, 6.238, 10.325], [5.39, 4.425, 19.261], [4.294, 3.136, 14.817], [8.889, 7.581, 13.164], [1.093, 5.614, 11.059], [7.336, 8.839, 13.78], [2.8, 8.089, 16.193], [8.104, 2.604, 17.826], [10.455, 5.88, 15.435], [4.069, 9.33, 16.401], [7.822, 5.93, 12.623], [4.629, 1.567, 14.095], [7.731, 5.938, 18.186], [10.708, 0.804, 19.809], [4.273, 0.178, 15.287], [9.07, -0.002, 14.432]]}, "run_times": ["melt and quench of 2 cells with the learned potential PET-MAD, 64 runs (165 atoms): 2,270 to 5,485 s each on 4 vCPUs (AMD EPYC, Intel Xeon).", "r²SCAN relaxation, 128 runs (165 atoms): 124 to 843 s each on 16 vCPUs (AMD EPYC, Intel Xeon).", "HSE06 single point, 4 runs (165 atoms): 485 to 1,230 s each on 16 vCPUs (AMD EPYC, Intel Xeon)."]}